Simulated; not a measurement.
{"material": "amorphous SiO₂/largely crystalline HfO₂ with an oxide layer of 50% Ca and 50% Sr", "family": "dipole layers between amorphous silica and largely crystalline hafnia", "design": {"dopant": "Sr", "codopant": "Ca", "share": 50}, "added_cations_1e14_per_cm2": {"Ca": 3.63, "Sr": 3.63}, "method": "Learned potentials made this structure. NEP89 quenched the two films, and PET-MAD relaxed them, and then, with every mass set to 25 u, melted the middle of the stack at 5000 K, held it at 3200 K for 4.5 ps, cooled it to 1400 K in 9 ps and then to 100 K, and relaxed it. r²SCAN at 500 eV (PAW, Γ point, dipole correction) then relaxed it for up to 12 steps, towards 0.12 eV/Å. Atoms tagged 0 stayed where the potentials put them, and those tagged 2 moved as one body. The undoped stacks' and crystalline oxides' values were calculated beforehand in the DFT code, with the same PAW files. A threshold shift is the vacuum step of a blank, which is the same stack with a layer of HfO₂, less this stack's.", "check_against_measurements": "This method missed its check: for six elements, differences between mean shifts were 0.32 V off, where 0.25 was allowed and predicting no change gives 0.44. That supports a large change's direction, and not its size. The other quantities are unchecked. No measured shift was compared for Ca. Measured with Sr alone, in other stacks: the most negative of five caps of unknown dose (Kirsch et al., Applied Physics Letters, 2008), whose shifts were 0.25 to 0.6 V in size (Sivasubramani et al., VLSI Symposium 2007).", "limits": "There is no silicon channel, gate metal or fixed charge, and the layer was put at the interface by hand. The potentials have no explicit long-range electrostatics. PET-MAD's energies favour large dipoles more than r²SCAN's do, so it probably exaggerates differences between layers. The slab's free faces can set its gap. The melt's height is fixed by an assumed volume for each oxide, which the added thickness mostly repeats.", "note": "This is one small glass. Its step scatters from glass to glass by 0.6 to 1.2 V, depending on the layer, so only the mean of many is a prediction. A state's shares are as the DFT code divides it among the atoms, and another division would give other shares.", "zero_of_the_shifts": "The blank only adds HfO₂ to HfO₂, which should shift nothing, yet its vacuum step lies 0.26 ± 0.05 V from that of the stack with no layer, for an unknown cause. So the zero of these shifts is unsure by about that much, and those from the blank were mostly more negative than the measured ones.", "threshold_shift_of_all_cells_V": {"mean": -1.178, "standard_error": 0.075, "cells": 127, "mean_from_the_stack_with_no_layer": -0.917}, "r2SCAN": {"vacuum_step_hafnia_less_silica_eV": 1.3, "slab_gap_eV": 2.754, "highest_filled_state_shares": {"Si": 0.0, "O": 0.95, "Hf": 0.05, "Ca": 0.0, "Sr": 0.0}, "lowest_empty_state_shares": {"Si": 0.29, "O": 0.68, "Hf": 0.0, "Ca": 0.02, "Sr": 0.01}, "threshold_shift_V": -2.84, "largest_force_left_eV_per_angstrom": 0.08, "dopants": {"Ca": {"effective_coordination_number": 4.7, "oxygen_bond_angstrom": 2.338, "share_of_its_oxygens_on_Si": 0.5, "share_of_its_oxygens_on_Hf": 0.5}, "Sr": {"effective_coordination_number": 5.62, "oxygen_bond_angstrom": 2.529, "share_of_its_oxygens_on_Si": 0.68, "share_of_its_oxygens_on_Hf": 0.45}}, "Si_O_Si_bridges": 42, "oxygens_on_one_Si": 12, "O_O_bonds": 0}, "structure_from_the_learned_potentials": {"cell_angstrom": [10.5, 10.5, 29.0], "elements": "Si O Si O O O O Si Si Si O Si Si O O O O O Si O O O Si Si O O Si O O Si Si O Si O O O O O Si O O Si O O O O O Si Si O O O O Si Si O O O O O O Si Si O O O O Si O Si O O O Hf Hf O Hf Hf O Hf Hf O O O O O O O O O Hf Hf Hf O O O O O O O Hf Hf Hf Hf O O O O Hf O O O Hf O O Hf O O O O O Hf O O O O O Hf O O O O Hf O Hf Hf Hf Hf O O O O O Hf Ca Ca Sr Sr Sr O O O O O Ca Ca O O Sr O", "tags": "1111100100001101100111010101011000010011100001010010110000011100101110112221112112112111112221111212111212121111121222121121221211121111121112211111111111111111", "positions_angstrom": [[5.925, 6.907, 9.129], [0.576, 2.561, 11.504], [2.105, 5.168, 12.136], [6.659, 2.863, 14.941], [6.992, 0.771, 9.371], [4.228, 0.771, 5.98], [3.615, 0.023, 8.334], [0.405, 5.156, 9.618], [8.544, 1.323, 6.096], [1.654, 8.799, 6.6], [7.317, 7.693, 6.077], [6.32, 3.353, 6.132], [9.568, 9.802, 11.927], [7.254, 3.315, 10.091], [10.498, 6.438, 8.521], [9.769, 8.236, 11.966], [9.432, 4.69, 9.992], [3.289, 8.769, 6.431], [4.272, 9.977, 6.95], [7.23, 7.691, 13.78], [2.997, 1.452, 11.911], [8.285, 10.162, 12.911], [1.027, 1.058, 5.811], [6.306, 2.289, 9.251], [3.034, 5.487, 7.997], [4.83, 2.261, 10.062], [7.544, 6.204, 6.72], [6.548, 9.946, 14.949], [8.376, 9.32, 7.96], [5.485, 3.541, 14.037], [8.173, 4.332, 10.982], [3.107, 3.1, 7.106], [0.102, 6.146, 6.941], [7.594, 2.522, 5.547], [7.888, 10.376, 5.68], [8.883, 3.724, 12.341], [9.104, 5.886, 6.413], [1.35, 9.315, 8.142], [4.076, 2.68, 11.507], [9.277, 10.248, 10.245], [1.271, 5.757, 10.827], [2.081, 4.222, 7.641], [1.308, 1.248, 7.417], [0.946, 4.78, 6.634], [2.177, 1.953, 5.033], [3.145, 4.03, 11.547], [8.712, 1.345, 7.74], [10.383, 3.24, 12.83], [7.343, 9.203, 6.68], [6.665, 4.953, 6.139], [10.392, 2.358, 14.122], [1.139, 9.95, 5.553], [5.278, 2.809, 12.552], [3.668, 6.616, 9.004], [8.544, 0.18, 8.864], [5.803, 9.532, 7.072], [6.145, 2.661, 7.61], [0.892, 7.412, 6.292], [7.179, 6.339, 8.298], [7.547, 5.738, 11.358], [1.212, 3.906, 8.971], [1.417, 1.196, 11.484], [2.012, 0.276, 8.528], [4.918, 3.121, 5.295], [4.817, 7.316, 8.017], [10.025, 1.533, 5.451], [1.621, 0.7, 9.973], [6.887, 9.255, 13.501], [3.117, 7.765, 9.932], [3.613, 2.255, 5.806], [4.932, 5.837, 9.908], [5.668, 9.294, 12.452], [2.016, 9.711, 22.118], [9.022, 8.04, 23.248], [0.283, 5.603, 21.64], [0.214, 8.84, 19.835], [8.976, 2.7, 21.075], [5.37, 2.627, 16.692], [9.032, 4.614, 22.146], [5.088, 9.524, 16.329], [5.48, 7.843, 19.369], [7.273, 6.795, 23.376], [5.744, 5.114, 13.839], [7.291, 1.222, 20.835], [5.52, 1.648, 22.822], [3.834, 8.687, 20.028], [5.224, 10.011, 18.399], [5.645, 7.782, 17.282], [1.05, 4.394, 16.84], [4.076, 0.805, 16.601], [3.763, 0.312, 22.655], [7.264, 0.312, 22.667], [5.52, 8.048, 23.242], [1.889, 6.885, 17.941], [3.86, 3.67, 20.742], [0.692, 6.951, 15.222], [1.748, 1.926, 19.279], [3.775, 9.234, 23.958], [8.856, 10.204, 18.567], [9.023, 1.644, 22.838], [0.242, 0.382, 18.859], [0.43, 3.485, 18.514], [3.591, 1.038, 18.658], [3.783, 5.606, 21.638], [5.737, 4.458, 17.363], [2.022, 1.648, 22.82], [7.044, 9.073, 19.861], [2.011, 7.141, 21.442], [3.284, 5.059, 18.004], [3.758, 1.151, 20.8], [9.104, 2.564, 19.039], [3.656, 8.622, 15.3], [2.122, 2.794, 21.105], [5.533, 4.62, 22.135], [5.486, 2.036, 19.063], [0.262, 0.31, 22.665], [5.513, 7.14, 21.436], [3.772, 6.793, 23.379], [4.207, 3.139, 14.959], [0.268, 9.23, 23.967], [3.482, 2.985, 17.669], [6.988, 0.472, 18.914], [7.262, 9.233, 23.967], [4.172, 6.081, 19.525], [2.032, 4.618, 22.137], [0.273, 6.789, 23.385], [7.256, 3.773, 20.57], [7.288, 5.604, 21.638], [0.253, 3.592, 20.833], [6.909, 1.297, 17.082], [1.941, 4.544, 19.404], [5.521, 9.713, 22.106], [2.642, 6.969, 14.984], [2.108, 10.013, 18.458], [10.341, 6.181, 16.992], [8.802, 8.16, 19.505], [5.558, 2.72, 21.065], [2.019, 8.043, 23.247], [8.69, 5.528, 16.064], [9.249, 7.668, 17.707], [10.495, 1.001, 20.813], [9.025, 7.137, 21.44], [9.016, 9.707, 22.121], [2.071, 8.16, 19.445], [6.351, 6.096, 15.868], [7.75, 4.567, 18.421], [9.24, 6.38, 13.752], [8.776, 7.498, 9.998], [1.967, 2.396, 15.641], [9.89, 5.251, 18.829], [2.864, 6.273, 13.02], [3.593, 5.753, 16.093], [0.25, 1.59, 17.221], [6.409, 8.071, 10.092], [4.715, 9.536, 10.51], [5.668, 6.684, 12.277], [7.281, 6.449, 19.683], [0.478, 0.103, 12.247], [8.543, 1.322, 15.394], [0.856, 4.572, 13.051]]}, "structure_after_r2SCAN": {"cell_angstrom": [10.5, 10.5, 29.0], "elements": "Si O Si O O O O Si Si Si O Si Si O O O O O Si O O O Si Si O O Si O O Si Si O Si O O O O O Si O O Si O O O O O Si Si O O O O Si Si O O O O O O Si Si O O O O Si O Si O O O Hf Hf O Hf Hf O Hf Hf O O O O O O O O O Hf Hf Hf O O O O O O O Hf Hf Hf Hf O O O O Hf O O O Hf O O Hf O O O O O Hf O O O O O Hf O O O O Hf O Hf Hf Hf Hf O O O O O Hf Ca Ca Sr Sr Sr O O O O O Ca Ca O O Sr O", "tags": "1111100100001101100111010101011000010011100001010010110000011100101110112221112112112111112221111212111212121111121222121121221211121111121112211111111111111111", "positions_angstrom": [[5.922, 6.94, 9.096], [0.524, 2.578, 11.41], [2.107, 5.229, 12.11], [6.627, 2.969, 14.831], [6.993, 0.777, 9.367], [4.228, 0.771, 5.98], [3.615, 0.023, 8.334], [0.388, 5.15, 9.606], [8.544, 1.323, 6.096], [1.654, 8.799, 6.6], [7.317, 7.693, 6.077], [6.32, 3.353, 6.132], [9.639, 9.826, 11.882], [7.241, 3.33, 10.058], [10.498, 6.438, 8.521], [9.844, 8.262, 11.894], [9.403, 4.68, 9.898], [3.289, 8.769, 6.431], [4.272, 9.977, 6.95], [7.227, 7.789, 13.613], [2.988, 1.575, 11.917], [8.322, 10.21, 12.77], [1.027, 1.058, 5.811], [6.296, 2.293, 9.25], [3.034, 5.487, 7.997], [4.802, 2.28, 10.006], [7.544, 6.204, 6.72], [6.563, 10.088, 14.741], [8.376, 9.32, 7.96], [5.505, 3.678, 13.907], [8.144, 4.386, 10.91], [3.107, 3.1, 7.106], [0.102, 6.146, 6.941], [7.594, 2.522, 5.547], [7.888, 10.376, 5.68], [8.887, 3.844, 12.271], [9.104, 5.886, 6.413], [1.35, 9.315, 8.142], [4.077, 2.766, 11.461], [9.343, 10.276, 10.194], [1.216, 5.779, 10.816], [2.081, 4.222, 7.641], [1.308, 1.248, 7.417], [0.946, 4.78, 6.634], [2.177, 1.953, 5.033], [3.154, 4.123, 11.466], [8.712, 1.345, 7.74], [10.356, 3.274, 12.745], [7.343, 9.203, 6.68], [6.665, 4.953, 6.139], [10.311, 2.356, 14.003], [1.139, 9.95, 5.553], [5.332, 2.916, 12.428], [3.668, 6.637, 8.968], [8.544, 0.18, 8.864], [5.803, 9.532, 7.072], [6.145, 2.661, 7.61], [0.892, 7.412, 6.292], [7.179, 6.339, 8.298], [7.517, 5.807, 11.218], [1.216, 3.905, 8.966], [1.434, 1.254, 11.471], [2.012, 0.276, 8.528], [4.918, 3.121, 5.295], [4.822, 7.287, 7.951], [10.025, 1.533, 5.451], [1.688, 0.733, 9.971], [6.914, 9.358, 13.348], [3.089, 7.809, 9.837], [3.613, 2.255, 5.806], [4.921, 5.903, 9.899], [5.7, 9.388, 12.29], [1.823, 9.96, 21.843], [8.829, 8.288, 22.973], [0.09, 5.852, 21.364], [0.021, 9.106, 19.59], [8.778, 2.961, 20.819], [5.241, 2.825, 16.531], [8.839, 4.862, 21.87], [5.064, 9.861, 16.144], [5.279, 8.108, 19.136], [7.08, 7.043, 23.101], [5.793, 5.238, 13.68], [7.108, 1.496, 20.57], [5.328, 1.896, 22.547], [3.618, 8.921, 19.837], [4.959, 10.229, 18.251], [5.581, 8.103, 17.056], [0.991, 4.692, 16.671], [3.861, 1.043, 16.383], [3.57, 0.561, 22.38], [7.072, 0.56, 22.391], [5.327, 8.297, 22.966], [1.767, 7.198, 17.632], [3.678, 3.928, 20.453], [0.602, 7.188, 15.012], [1.557, 2.215, 19.012], [3.582, 9.483, 23.683], [8.661, 10.499, 18.311], [8.83, 1.892, 22.563], [0.063, 0.632, 18.62], [0.257, 3.778, 18.308], [3.384, 1.267, 18.422], [3.59, 5.855, 21.363], [5.72, 4.646, 17.094], [1.829, 1.896, 22.545], [6.868, 9.323, 19.648], [1.818, 7.389, 21.166], [3.067, 5.308, 17.763], [3.575, 1.423, 20.528], [8.906, 2.912, 18.744], [3.673, 8.882, 15.039], [1.943, 3.055, 20.862], [5.34, 4.869, 21.86], [5.34, 2.271, 18.767], [0.069, 0.558, 22.39], [5.32, 7.388, 21.16], [3.58, 7.041, 23.104], [4.155, 3.345, 14.746], [0.075, 9.478, 23.691], [3.345, 3.264, 17.439], [6.765, 0.659, 18.712], [7.069, 9.481, 23.692], [4.003, 6.339, 19.239], [1.839, 4.866, 21.862], [0.08, 7.037, 23.11], [7.062, 4.039, 20.293], [7.095, 5.853, 21.363], [0.064, 3.828, 20.573], [6.553, 1.192, 16.783], [1.76, 4.853, 19.207], [5.329, 9.961, 21.831], [2.574, 7.263, 14.852], [1.915, 10.27, 18.232], [10.251, 6.521, 16.818], [8.62, 8.407, 19.244], [5.371, 2.984, 20.802], [1.826, 8.292, 22.972], [8.631, 5.735, 15.93], [9.114, 8.012, 17.413], [10.292, 1.269, 20.539], [8.833, 7.385, 21.165], [8.823, 9.956, 21.846], [1.886, 8.416, 19.216], [6.224, 6.359, 15.698], [7.655, 4.887, 18.174], [9.187, 6.417, 13.647], [8.786, 7.546, 9.982], [1.874, 2.656, 15.457], [9.807, 5.64, 18.689], [2.828, 6.391, 12.937], [3.563, 6.026, 15.884], [0.077, 1.843, 16.981], [6.408, 8.155, 9.979], [4.703, 9.614, 10.442], [5.651, 6.807, 12.197], [7.108, 6.73, 19.403], [0.546, 0.12, 12.216], [8.511, 1.384, 15.437], [0.908, 4.541, 13.023]]}, "run_times": ["melt and quench of 2 cells with the learned potential PET-MAD, 64 runs (160 atoms): 1,929 to 5,325 s each on 4 vCPUs (AMD EPYC, Intel Xeon).", "r²SCAN relaxation, 127 runs (160 atoms): 106 to 887 s each on 16 vCPUs (AMD EPYC, Intel Xeon).", "HSE06 single point, 4 runs (160 atoms): 398 to 723 s each on 16 vCPUs (AMD EPYC, Intel Xeon)."]}